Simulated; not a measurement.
{"formula": "AgCuCdSiSe4", "space_group": "I-4", "property": "point defect", "of": {"defect": "F on Se's site"}, "method": {"name": "r²SCAN supercell at one k-point, searched from several starting structures in PBEsol, corrected for its size, and set against HSE06's band edges", "program": "VASP 6.6.1, with our DFT code for the band edges and the permittivity, and pydefect 0.10.1 for the correction"}, "notes": ["Charges from +1 to −1 were calculated, in a supercell of 48 atoms whose images lie 10.8 Å apart. There, at one mean-value k-point, away from Γ, VASP relaxed eleven defect structures with PBEsol, and then, with r²SCAN, the best at each charge that the defect held. A relaxation stops, often at its first step in the second functional, once it is predicted to gain under 4 meV more in the first or 8 meV in the second, and that gain is counted. One that runs out of steps may have up to 50 meV left. The size correction (after Kumagai and Oba) uses a static permittivity of 10.1 to 11.6 by axis.", "F₂ is taken as no richer than at 1000 K and 1 bar, and all else is at 0 K.", "Only the nearest neighbours are listed, so longer bonds may be left out.", "The remaining notes are on the crystal's structure and ground state.", "r²SCAN puts Cu's and Ag's filled d levels too high, so such a compound's gap is typically 0.6 to 1.1 eV too narrow, and can close."], "structure": {"cell": {"a": 5.832, "c": 11.269}, "sites": [["Ag", "2a", 0, 0, 0], ["Cu", "2b", 0, 0, 0.5], ["Cd", "2c", 0, 0.5, 0.25], ["Si", "2d", 0, 0.5, 0.75], ["Se", "8g", 0.2054, 0.2622, 0.6265]], "relaxed_in": "r²SCAN", "starting_structure": "a calculated one from the Open Quantum Materials Database"}, "values": {"host_band_gap_eV": 1.37, "stable_charges": [1, 0], "transition_levels": [{"charges": "+1/0", "above_valence_band_eV": 1.36, "below_conduction_band_eV": 0.01, "kind": "shallow donor"}], "formation_energy_with_fermi_level_at_valence_band_top_eV": {"+1": 0.57, "0": 1.93, "-1": 3.63}, "formation_energy_with_fermi_level_in_mid_gap_eV": 1.26, "growth_for_these_energies": {"favours_the_defect": "most", "chemical_potentials_from_elements_at_0_K_eV": {"F": -4.1, "Se": -0.54}, "in_equilibrium_with": ["the phases into which the crystal would decompose, in its place", "elemental Ag", "solid Ag₈SiSe₆ from Alexandria", "solid SiSe₂ (structure by analogy)", "solid SiF₄ from the Materials Project"]}}, "ground_state": {"method": "r²SCAN", "program": "our DFT code", "energy_above_hull_meV_per_atom": 12, "magnetic_order": "none"}, "notes_on_the_results": {"notes": ["Aligned by the mean electrostatic potential, HSE06's valence-band top lies 0.55 eV below r²SCAN's, and its conduction-band bottom 0.17 eV above r²SCAN's, whose gap is 0.66 eV with the supercell's settings. Unless it is said below, a deep level stays put while those edges move, so its depth changes by that edge's shift.", "The level (+1/0) is shallow: no deeper state of its electron was found by a search that began in PBEsol, and a hydrogen-like model with a calculated band mass of 0.13 free-electron masses binds it by roughly 0.014 eV. No negative state was found to be stable in the gap (though the crossing (+1/−1) lies only 0.16 eV inside the conduction band).", "At a charge of +1, it has 1 Si at 1.61 Å, where Se had 1 Si at 2.30 Å, 1 Cu at 2.41 Å, 1 Ag at 2.63 Å and 1 Cd at 2.69 Å (of which 1 Ag is now 3.65 Å away, 1 Cu is now 3.48 Å away and 1 Cd is now 3.69 Å away), and lies 0.8 Å off the site, and one Cd atom has moved 0.7 Å away from the defect's site.", "At a charge of −1 it or the atoms near it can rearrange, but the best such structure that was found misses being stable by 0.33 eV where it comes nearest: it has 1 Cu at 2.09 Å, 1 Cd at 2.17 Å and 1 Ag at 2.44 Å, where Se had 1 Si at 2.30 Å, 1 Cu at 2.41 Å, 1 Ag at 2.63 Å and 1 Cd at 2.69 Å (of which 1 Si is now 3.29 Å away), and lies 1.2 Å off the site, and one Ag atom has moved 1.2 Å towards the defect's site.", "These energies put the crystal 12 meV per atom above its competing phases of other formulas, which is within the functional's error, so it is taken as level with them, which narrows the chemical potentials' range or fixes them."], "on_the_method": {"known_error": "Twenty donors' levels were 0.15 eV from measured ones on average, but the seven deeper than 0.1 eV were 0.4 off and the worst 1.4; formation energies were 0.5 eV off for Schottky and Frenkel pairs, nearly all in halides, and a like calculation of neutral oxygen vacancies was 0.8 eV off."}}, "run_times": {"this_property": ["Our DFT code, r²SCAN single point (8 atoms, 4×4×4 k-mesh): 8 s on 4 vCPUs (AMD EPYC).", "Our DFT code, HSE06 single point with band energies (8 atoms, 75 k-points, bands at 1 k-point): 58 s on 16 vCPUs (AMD EPYC).", "Our DFT code, r²SCAN single point with band energies (8 atoms, 5×5×5 k-mesh, bands at 4 k-points): 15 s on 4 vCPUs (AMD EPYC).", "Our DFT code, r²SCAN DFPT Γ-point phonons, permittivity and Born charges with their ground state (8 atoms, 200 k-points, further k-points of its own for the field's response): 75 s on 16 vCPUs (AMD EPYC).", "pydefect, finite-size charge corrections, 10 runs: 2 to 3 s each on 4 vCPUs (AMD EPYC), summing to 21 s.", "Its runs, timed or not, include those on the perfect crystal, and any on an element, but not those behind its hull of competing phases."]}}